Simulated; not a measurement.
{"formula": "PdCuZn6", "space_group": "R-3m", "property": "relaxed structure and formation energy", "method": {"name": "r²SCAN", "program": "dft", "known_error": "On alloys and other crystals with few anions or none in our tests, it missed measured formation enthalpies by 0.05 eV per atom and volumes by 1.5% on average. Its competing phases and elements may have used any of our builds. Put on one zero, their energies agreed within 0.13 meV per atom in nine of ten, but about one magnetic run in fifty ended in another state."}, "notes": ["A learned potential took the relaxation's first steps, and DFT finished it. No distortion of lower symmetry was looked for, except any that an order of spins or orbitals brings, so the crystal may be unstable against one.", "The hull is built from a list of measured and predicted phases of these elements, in the same method. Most of those were relaxed by a learned potential and then loosely by DFT, which in a few left the potential's cell as it was.", "In our tests the cohesive energies of 22 transition metals missed by 0.4 eV per atom on average, and a compound carries its elements' errors in proportion.", "The states at the Fermi level are averaged over about 0.1 eV.", "A label such as Zn1 counts that element's sites, in the structure's order.", "The formation energy is relative to fcc Pd (ferromagnetic in r²SCAN, unlike the real metal; the moments lower that metal by about 10 meV per Pd atom), fcc Cu and hcp Zn.", "Our list of phases has no other structure of this formula, so none was compared."], "structure": {"cell": {"a": 4.244, "c": 20.835}, "sites": [["Pd", "3a", 0, 0, 0], ["Cu", "3b", 0, 0, 0.5], ["Zn", "6c", 0, 0, 0.1272], ["Zn", "6c", 0, 0, 0.2512], ["Zn", "6c", 0, 0, 0.3776]], "relaxed_in": "r²SCAN", "before_relaxation": {"source": "a calculated one from the Alexandria database", "space_group": "R-3m", "cell": {"a": 4.304, "c": 21.286}, "sites": [["Pd", "3a", 0, 0, 0], ["Cu", "3b", 0, 0, 0.5], ["Zn", "6c", 0, 0, 0.1269], ["Zn", "6c", 0, 0, 0.2515], ["Zn", "6c", 0, 0, 0.3776]]}}, "values": {"formation_energy_eV_per_atom": -0.177, "energy_above_hull_meV_per_atom": 65, "cohesive_energy_eV_per_atom": 2.28, "band_gap_eV": 0.0, "states_at_fermi_level_per_eV_per_atom": 0.22, "unenhanced_sommerfeld_coefficient_mJ_per_K2_per_mol_of_atoms": 0.51, "density_g_per_cm3": 8.62, "volume_Å3_per_atom": 13.54, "magnetic_order": "none", "dimensions_of_bonding": 3, "is_polar": false, "nearest_neighbours_Å": {"Cu–Zn": 2.55, "Zn–Zn": 2.57, "Pd–Zn": 2.62}, "neighbours": {"Pd": "14 Zn (6 at 2.62, 2 at 2.65 and 6 at 2.99 Å)", "Cu": "14 Zn (2 at 2.55, 6 at 2.58 and 6 at 3.02 Å)", "Zn1": "10 Zn (4 at 2.58 to 2.62 and 6 at 2.95 to 3.00 Å), 3 Cu at 2.58 Å and 1 Pd at 2.65 Å", "Zn2": "8 Zn at 2.57 to 2.63 Å, 3 Pd at 2.99 Å and 3 Cu at 3.02 Å", "Zn3": "1 Cu at 2.55 Å, 10 Zn (4 at 2.57 to 2.63 and 6 at 3.00 to 3.07 Å) and 3 Pd at 2.62 Å"}, "lowest_mixture_of_other_formulas": [{"formula": "Pd2Zn11", "space_group": "I-43m", "share_of_atoms": 0.455, "formation_energy_eV_per_atom": -0.261, "structure_is_by_analogy": true}, {"formula": "Cu5Zn8", "space_group": "I-43m", "share_of_atoms": 0.325, "formation_energy_eV_per_atom": -0.126, "structure_is_from": "the Materials Project"}, {"formula": "PdZn3", "space_group": "I4/mmm", "share_of_atoms": 0.22, "formation_energy_eV_per_atom": -0.376, "structure_is_from": "the Materials Project"}], "energy_above_that_mixture_meV_per_atom": 65}, "notes_on_the_results": {"notes": ["No lower state came from starting with parallel or opposed spins."]}, "run_times": {"relaxation_and_ground_state": ["The learned potential PET-MAD, first guess at the structure, which DFT may not use (8 atoms): 12 s on 4 vCPUs (Intel Xeon).", "r²SCAN single point, 8 runs: from 10 s (8 atoms, 338 k-points, light settings) to 24 s (16 atoms, 169 k-points, spin-polarised, light settings) on 4 vCPUs (Intel Xeon), summing to 2.0 min.", "r²SCAN single point, 2 runs (16 atoms, 196 k-points, spin-polarised, light settings): 9 to 20 s each on 16 vCPUs.", "r²SCAN relaxation (8 atoms, 392 k-points, 5 steps): 17 s on 4 vCPUs (Intel Xeon).", "r²SCAN relaxation (8 atoms, 864 k-points, 4 steps): 5 s on 16 vCPUs (AMD EPYC).", "r²SCAN single point with band energies (8 atoms, 500 k-points, bands at 213 k-points): 4 s on 16 vCPUs (AMD EPYC).", "Together these used 20 vCPU-minutes."]}}